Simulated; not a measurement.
{"material": "amorphous Tm₀.₆Al₀.₄O₀.₉₁N₀.₃₉ on InGaAs₂", "family": "amorphous insulators on silicon, germanium and other cubic channels", "design": {"channel": "InGaAs2", "host": "Tm", "guest": "Al", "share": 0.4, "nitrogen": 0.3}, "what": "one cell of amorphous Tm₀.₆Al₀.₄O₀.₉₁N₀.₃₉", "formula": "Al20Tm30N20O45", "method": "Quenched from the melt with the learned potential PET-MAD, which also gave the vibrations, and relaxed with its cell in r²SCAN (our DFT code). The gap with vibrations is from one snapshot, so its difference from the gap at rest is noisy. A gap is at Γ. It passes over one filled level for every 20 anions, and up to as many empty ones that are spread over fewer than ten atoms. The optical permittivity is from r²SCAN in VASP.", "check_against_measurements": {"summary": "This method failed its check, against internal photoemission from one group on 12 channels and photoemission from seven groups on silicon. Between channels, a change in the insulator's conduction edge over the channel's valence edge was 0.68 eV off (root mean square), where 0.5 was allowed and predicting no change gives 0.70. A change of insulator was 0.69 eV off for electrons, against 0.64, and 0.87 for holes, against 0.92. Without silica, both were about twice as far off as predicting no change. Against internal photoemission, the conduction edges of insulators other than silica lay 0.5 eV too low on silicon, on average, and 0.5 eV too high on germanium. Barriers for holes were 0.7 eV too high on average, and Al₂O₃'s and HfO₂'s on silicon 0.9 to 2.3 eV too high. Nine of the alloy channels weren't compared, SiGe among them. The channel's gap, which the barrier for electrons subtracts, is unchecked, as are the density, the permittivity and the bonds.", "properties": {}}, "known_limit": "Where our DFT code holds a lanthanide's 4f shell in the core, it uses pslibrary's PAW files with an added f projector. That projector was set by agreement with VASP, so a repeat in VASP isn't wholly independent.", "caveats": ["The learned potential treated Tm as Lu. DFT has Tm with its 4f shell in the core, so the edges leave out any 4f levels.", "By our own rule, a cell is partly crystallised if its cations' strongest Bragg peak is over half a perfect crystal's. Glassy ones have 0.15 to 0.4 of it, and some lie between.", "The hybrid's gaps of these glasses can miss those of real films by about 2 eV either way. Silica's is 9.9 eV against a measured 8.9 (Afanas'ev and Stesmans, 2000)."], "quench_ps": 13.8, "partly_crystallised": false, "density_g_cm3": 7.035, "optical_permittivity_zz": 3.998, "gap_ev": {"r2scan": 2.913, "hse06": 3.699, "dielectric_dependent_pbe0": 4.425, "dielectric_dependent_pbe0_with_vibrations": 4.371}, "cations": {"Al": {"anions_around": 4.15, "median_bond_angstrom": 1.845}, "Tm": {"anions_around": 5.933, "median_bond_angstrom": 2.257}}, "largest_force_left_ev_angstrom": 0.024, "structure_from_learned_potential": {"lattice_angstrom": [[11.587, 0.0, 0.0], [0.0, 11.587, 0.0], [0.0, 0.0, 11.587]], "sites_fractional": [["Tm", 0.4144, 0.957, 0.2041], ["Al", 0.5748, 0.1036, 0.0403], ["Al", 0.8542, 0.0763, 0.741], ["Al", 0.7129, 0.5876, 0.999], ["Tm", 0.0831, 0.1958, 0.8927], ["O", 0.6889, 0.7277, 0.0686], ["O", 0.7794, 0.0334, 0.8681], ["N", 0.6409, 0.4291, 0.7851], ["Tm", 0.1366, 0.925, 0.0552], ["Tm", 0.1889, 0.921, 0.3412], ["O", 0.2458, 0.1681, 0.7863], ["N", 0.3198, 0.3755, 0.6135], ["Al", 0.2094, 0.2725, 0.6691], ["O", 0.4313, 0.969, 0.6825], ["O", 0.7801, 0.6821, 0.3671], ["O", 0.846, 0.8033, 0.8428], ["O", 0.4691, 0.655, 0.2076], ["O", 0.3986, 0.4012, 0.8551], ["O", 0.174, 0.8399, 0.6548], ["Al", 0.636, 0.42, 0.407], ["O", 0.6522, 0.8283, 0.5183], ["Tm", 0.4825, 0.9299, 0.4928], ["Al", 0.3357, 0.7117, 0.1431], ["Al", 0.5408, 0.6865, 0.0746], ["Tm", 0.9682, 0.3926, 0.4188], ["Tm", 0.7264, 0.8769, 0.961], ["Tm", 0.0654, 0.7238, 0.5711], ["N", 0.0031, 0.6309, 0.2285], ["O", 0.1233, 0.7509, 0.3931], ["Al", 0.0781, 0.6144, 0.0876], ["O", 0.6063, 0.8549, 0.82], ["Tm", 0.0277, 0.1442, 0.5473], ["Tm", 0.3615, 0.5948, 0.5297], ["O", 0.0374, 0.9069, 0.2095], ["O", 0.0533, 0.7246, 0.9755], ["N", 0.5199, 0.5271, 0.4206], ["N", 0.6903, 0.0081, 0.0843], ["Tm", 0.8219, 0.1391, 0.0203], ["N", 0.4732, 0.048, 0.9328], ["Tm", 0.2601, 0.4512, 0.9989], ["O", 0.6214, 0.3212, 0.5211], ["Tm", 0.5878, 0.3784, 0.0938], ["N", 0.06, 0.4677, 0.0266], ["Al", 0.5132, 0.5101, 0.8401], ["Tm", 0.7214, 0.1746, 0.534], ["N", 0.7674, 0.0012, 0.6217], ["O", 0.8621, 0.2312, 0.4311], ["O", 0.2392, 0.8943, 0.8848], ["N", 0.5553, 0.5673, 0.9759], ["Tm", 0.6911, 0.01, 0.2653], ["Tm", 0.0482, 0.4732, 0.6715], ["O", 0.8421, 0.1415, 0.2101], ["O", 0.4967, 0.1294, 0.1795], ["O", 0.2127, 0.1428, 0.5703], ["O", 0.7194, 0.4994, 0.1197], ["O", 0.209, 0.5946, 0.6529], ["Al", 0.802, 0.2702, 0.2817], ["Tm", 0.5995, 0.0431, 0.7621], ["O", 0.4323, 0.7895, 0.0405], ["O", 0.8218, 0.9342, 0.3575], ["N", 0.231, 0.5986, 0.1474], ["O", 0.2741, 0.5851, 0.8727], ["O", 0.0188, 0.6576, 0.7517], ["N", 0.8392, 0.5658, 0.9127], ["N", 0.7635, 0.6109, 0.6478], ["Tm", 0.2926, 0.226, 0.1774], ["Tm", 0.5797, 0.7085, 0.3782], ["O", 0.0635, 0.039, 0.3994], ["Al", 0.5229, 0.2137, 0.3195], ["Tm", 0.0293, 0.1047, 0.2314], ["Al", 0.7887, 0.901, 0.4996], ["N", 0.6453, 0.2379, 0.9793], ["O", 0.5936, 0.1017, 0.4097], ["O", 0.2697, 0.8366, 0.1891], ["Tm", 0.2377, 0.0059, 0.6946], ["O", 0.0237, 0.0715, 0.0259], ["O", 0.5281, 0.2176, 0.7501], ["Al", 0.6579, 0.2802, 0.8237], ["Tm", 0.9434, 0.7938, 0.3222], ["Al", 0.9345, 0.6881, 0.8748], ["Tm", 0.8334, 0.5474, 0.2443], ["O", 0.4021, 0.3879, 0.1123], ["N", 0.2424, 0.5184, 0.3895], ["O", 0.9339, 0.287, 0.9772], ["Tm", 0.5047, 0.3755, 0.6422], ["O", 0.7503, 0.2005, 0.7274], ["N", 0.9044, 0.3788, 0.2384], ["N", 0.1245, 0.2807, 0.2473], ["O", 0.9729, 0.5602, 0.5106], ["O", 0.1655, 0.3816, 0.786], ["O", 0.557, 0.8823, 0.2936], ["N", 0.0086, 0.1052, 0.7344], ["Al", 0.9366, 0.4333, 0.9274], ["Al", 0.7783, 0.5053, 0.7611], ["Al", 0.0297, 0.3641, 0.1478], ["Tm", 0.2424, 0.329, 0.4419], ["N", 0.0761, 0.3247, 0.5558], ["O", 0.3559, 0.9833, 0.3734], ["O", 0.4435, 0.5549, 0.7065], ["O", 0.2266, 0.0494, 0.1745], ["N", 0.3875, 0.289, 0.3345], ["N", 0.6459, 0.3131, 0.2783], ["O", 0.2411, 0.2573, 0.9984], ["Al", 0.8208, 0.6049, 0.5037], ["Al", 0.2961, 0.4845, 0.7461], ["O", 0.909, 0.4154, 0.7733], ["O", 0.7837, 0.4718, 0.4214], ["Al", 0.1518, 0.6165, 0.3023], ["Tm", 0.3867, 0.216, 0.8828], ["Tm", 0.3927, 0.4808, 0.2791], ["Tm", 0.181, 0.7255, 0.8109], ["Tm", 0.4252, 0.8826, 0.8773], ["Tm", 0.7324, 0.7838, 0.6941], ["O", 0.4267, 0.7573, 0.4757], ["O", 0.8999, 0.7967, 0.5292]]}, "structure_after_r2scan": {"lattice_angstrom": [[11.415, -0.008, -0.031], [-0.008, 11.858, 0.122], [-0.031, 0.122, 11.523]], "sites_fractional": [["Tm", 0.4147, 0.9567, 0.1959], ["Al", 0.5775, 0.099, 0.039], ["Al", 0.8619, 0.0715, 0.74], ["Al", 0.7043, 0.5904, 0.9919], ["Tm", 0.0884, 0.2023, 0.8984], ["O", 0.7003, 0.7226, 0.0799], ["O", 0.7947, 0.0264, 0.8701], ["N", 0.6411, 0.4276, 0.7978], ["Tm", 0.1345, 0.9244, 0.0571], ["Tm", 0.1897, 0.9169, 0.3445], ["O", 0.2459, 0.1674, 0.7899], ["N", 0.3207, 0.3718, 0.6193], ["Al", 0.2062, 0.2707, 0.6711], ["O", 0.4472, 0.9695, 0.6835], ["O", 0.7767, 0.6783, 0.369], ["O", 0.8453, 0.7956, 0.8359], ["O", 0.472, 0.6585, 0.2021], ["O", 0.4016, 0.4054, 0.8576], ["O", 0.173, 0.8369, 0.6573], ["Al", 0.6346, 0.4182, 0.4066], ["O", 0.6541, 0.8323, 0.521], ["Tm", 0.4821, 0.9296, 0.4964], ["Al", 0.3357, 0.7174, 0.143], ["Al", 0.5441, 0.7012, 0.0695], ["Tm", 0.9774, 0.402, 0.4076], ["Tm", 0.7373, 0.8723, 0.9633], ["Tm", 0.0648, 0.7197, 0.5728], ["N", 0.9986, 0.6294, 0.2289], ["O", 0.1236, 0.7464, 0.3924], ["Al", 0.0769, 0.6126, 0.0888], ["O", 0.6111, 0.8648, 0.8276], ["Tm", 0.0241, 0.1494, 0.5384], ["Tm", 0.3612, 0.5948, 0.5264], ["O", 0.0326, 0.9059, 0.2108], ["O", 0.0525, 0.7223, 0.975], ["N", 0.5202, 0.5276, 0.4152], ["N", 0.6932, 0.0032, 0.0833], ["Tm", 0.8265, 0.1332, 0.0193], ["N", 0.4675, 0.0513, 0.9372], ["Tm", 0.2601, 0.4515, 0.9973], ["O", 0.626, 0.3248, 0.526], ["Tm", 0.5904, 0.3549, 0.1051], ["N", 0.0607, 0.4707, 0.0275], ["Al", 0.5123, 0.5171, 0.8381], ["Tm", 0.7236, 0.1788, 0.534], ["N", 0.7748, 0.0073, 0.6189], ["O", 0.8681, 0.2335, 0.4285], ["O", 0.2322, 0.8953, 0.8844], ["N", 0.5547, 0.6162, 0.9424], ["Tm", 0.6892, 0.0135, 0.2672], ["Tm", 0.0454, 0.4715, 0.6719], ["O", 0.8396, 0.1446, 0.2103], ["O", 0.5056, 0.1286, 0.1822], ["O", 0.2103, 0.1466, 0.5726], ["O", 0.6928, 0.4975, 0.1107], ["O", 0.2072, 0.5892, 0.6498], ["Al", 0.806, 0.2711, 0.2825], ["Tm", 0.6059, 0.0449, 0.7624], ["O", 0.4331, 0.8056, 0.0466], ["O", 0.8213, 0.9328, 0.3576], ["N", 0.2332, 0.6028, 0.1475], ["O", 0.2738, 0.5808, 0.868], ["O", 0.0198, 0.652, 0.7534], ["N", 0.8382, 0.5643, 0.9157], ["N", 0.7598, 0.6057, 0.6473], ["Tm", 0.2879, 0.223, 0.1789], ["Tm", 0.5801, 0.713, 0.3744], ["O", 0.0675, 0.038, 0.4017], ["Al", 0.5218, 0.2091, 0.3251], ["Tm", 0.0274, 0.1002, 0.2323], ["Al", 0.7934, 0.9046, 0.5035], ["N", 0.6507, 0.229, 0.9788], ["O", 0.5918, 0.1001, 0.4174], ["O", 0.2661, 0.8373, 0.1897], ["Tm", 0.1985, 0.0095, 0.706], ["O", 0.0237, 0.0731, 0.0257], ["O", 0.5335, 0.2189, 0.7506], ["Al", 0.6642, 0.2785, 0.825], ["Tm", 0.9388, 0.7893, 0.3244], ["Al", 0.9338, 0.6836, 0.8741], ["Tm", 0.8202, 0.5505, 0.2335], ["O", 0.406, 0.39, 0.109], ["N", 0.2375, 0.5143, 0.3871], ["O", 0.9405, 0.2913, 0.9922], ["Tm", 0.5081, 0.3779, 0.6466], ["O", 0.7583, 0.1976, 0.7312], ["N", 0.8957, 0.3854, 0.2295], ["N", 0.1153, 0.2747, 0.2406], ["O", 0.9712, 0.5603, 0.5108], ["O", 0.1635, 0.3773, 0.7883], ["O", 0.557, 0.8834, 0.2936], ["N", 0.02, 0.0974, 0.7323], ["Al", 0.936, 0.4353, 0.932], ["Al", 0.7769, 0.5043, 0.7659], ["Al", 0.0189, 0.3567, 0.1374], ["Tm", 0.2485, 0.3286, 0.447], ["N", 0.0741, 0.3272, 0.5562], ["O", 0.3576, 0.981, 0.3698], ["O", 0.4437, 0.552, 0.699], ["O", 0.2248, 0.0478, 0.1739], ["N", 0.3887, 0.2893, 0.3308], ["N", 0.6474, 0.3065, 0.2871], ["O", 0.2415, 0.2602, 0.9986], ["Al", 0.8161, 0.5944, 0.5019], ["Al", 0.2955, 0.4819, 0.7441], ["O", 0.9061, 0.4128, 0.7802], ["O", 0.7842, 0.4699, 0.4162], ["Al", 0.1502, 0.6177, 0.3015], ["Tm", 0.3906, 0.2193, 0.8818], ["Tm", 0.3908, 0.4852, 0.2716], ["Tm", 0.1819, 0.7237, 0.814], ["Tm", 0.4244, 0.8917, 0.8725], ["Tm", 0.7214, 0.7748, 0.6948], ["O", 0.4273, 0.7559, 0.4761], ["O", 0.9039, 0.8004, 0.5281]]}, "run_times": ["r²SCAN and HSE06 on the channel's crystal in our DFT code (8 atoms): 279 s on 16 vCPUs (AMD EPYC).", "melt, quench and vibrations of the glass with PET-MAD, 6 runs (115 atoms): 2,224 to 2,923 s each on 4 vCPUs (AMD EPYC).", "r²SCAN relaxation of the glass in our DFT code, 6 runs (115 atoms): 216 to 487 s each on 16 vCPUs (AMD EPYC, Intel Xeon).", "levels of the glass in our DFT code, once with HSE06 and twice with dielectric-dependent PBE0, 6 runs (115 atoms): 228 to 716 s each on 16 vCPUs (AMD EPYC, Intel Xeon).", "melt and quench of the insulator on the channel with PET-MAD, 10 runs (253 atoms): 546 to 1,630 s each on 16 vCPUs (AMD EPYC, Intel Xeon).", "r²SCAN relaxation of the stack in our DFT code, 10 runs (253 atoms): 312 to 1,015 s each on 16 vCPUs (Intel Xeon)."]}